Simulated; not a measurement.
{"formula": "AgNbO3", "space_group": "Pbcm", "property": "a calculation that gave no result", "of": "a U for most anions' p and metals' d shells, and the gap", "method": {"name": "ACBN0, starting from the crystal as relaxed in r²SCAN", "program": "Octopus 16.4", "in_general": "ACBN0 gives most anions' p shells and most metals' filled or filling d shells a U, from their Hartree–Fock energy, self-consistently in PBEsol without spin–orbit coupling. Its orbitals aren't orthogonalised, which can change gaps by 1 eV. A magnet starts from its ground state's order, and its orbitals' states aren't searched. On 67 crystals, four magnetic, our tests missed measured gaps by 0.5 eV on average, and by up to 2.4. Our own scripts read the gaps from them."}, "notes": ["Its times may leave out other runs that it had begun."], "structure": {"cell": {"a": 5.575, "b": 5.639, "c": 15.579}, "sites": [["Ag", "4c", 0.2414, 0.25, 0], ["Ag", "4d", 0.2377, 0.2201, 0.25], ["Nb", "8e", 0.2565, 0.7182, 0.125], ["O", "4c", 0.8088, 0.25, 0], ["O", "4d", 0.3052, 0.7714, 0.25], ["O", "8e", 0.0415, 0.034, 0.6398], ["O", "8e", 0.461, 0.0413, 0.1102]], "relaxed_in": "r²SCAN", "starting_structure": "a measured one from the Crystallography Open Database"}, "notes_on_the_results": {"notes": ["The calculation was stopped at our limit on time or memory, which doesn't show that ACBN0 fails here."]}, "run_times": {"this_calculation": ["Octopus, PBEsol ACBN0 self-consistent DFT+U ground state, unfinished (40 atoms, 32 k-points, 34×34×92 real-space grid): 7.2 min on 60 vCPUs (Intel Xeon)."]}}